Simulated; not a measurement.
{"formula": "RhZn13", "space_group": "C2/m", "property": "surface energy and work function", "of": {"face": "(1 0 0)", "termination": "Zn, with 2 Zn at 0.45 Å beneath it as cut"}, "method": {"name": "r²SCAN on a slab", "program": "dft", "known_error": "In our r²SCAN tests, work functions were 0.2 eV too low on average and up to 0.7 (37 faces of 16 crystals), and five elements' mean surface energies within 21% of measurement; compounds' are untested."}, "notes": ["The surface stress is rough: in our test on one face of a metal, it went from 0.8 to 1.9 N/m with the mesh and the thickness.", "The cut breaks 52.9 Zn–Zn (2.49 to 2.80 Å) bonds per nm², for the two new faces together.", "The slab is bare and stoichiometric. A learned potential (PET-OMat) chose its cut and starting positions, from which r²SCAN relaxed it. A reconstruction may have been missed, and no other thickness was tried."], "values": {"surface_energy_J_per_m2": 1.11, "work_function_eV": 4.35, "tensile_surface_stress_averaged_over_directions_N_per_m": 1.7, "outer_atoms_move_out_from_slab_middle_A": {"Zn": -0.26}}, "structure": {"cell": {"a": 10.762, "b": 7.434, "c": 5.082, "beta": 101.08}, "sites": [["Rh", "2a", 0, 0, 0], ["Zn", "2c", 0, 0, 0.5], ["Zn", "4i", 0.2229, 0, 0.8637], ["Zn", "4i", 0.388, 0, 0.5697], ["Zn", "8j", 0.0799, 0.3042, 0.8237], ["Zn", "8j", 0.1798, 0.1815, 0.3022]], "relaxed_in": "r²SCAN", "starting_structure": "a calculated one from the Materials Project", "slab": {"atoms": 28, "thickness_A": 10.6, "surface_cell": {"a": 5.08, "b": 7.43, "gamma": 90.0}}}, "ground_state": {"method": "r²SCAN", "program": "dft", "energy_above_hull_meV_per_atom": 0, "magnetic_order": "none"}, "run_times": {"this_property": ["The learned potential PET-OMat, first guess at the structure, which DFT may not use (14 atoms): 9 s on 4 vCPUs (AMD EPYC).", "The learned potential PET-OMat, screening and relaxations of candidate slabs, 3 runs (at most 112 atoms): from 73 s (1 face) to 7.7 min (15 faces) on 16 vCPUs (Intel Xeon), summing to 10 min.", "r²SCAN relaxation in a fixed cell, 4 runs (cell with vacuum): from 30 s (28 atoms, 40 k-points, 5 steps) to 3.4 min (84 atoms, 18 k-points, 5 steps) on 16 vCPUs (AMD EPYC), summing to 7.0 min.", "r²SCAN single point, 7 runs: from 31 s (28 atoms, 88 k-points, cell with vacuum) to 5.3 min (84 atoms, 45 k-points, cell with vacuum) on 16 vCPUs (AMD EPYC), summing to 13 min.", "Together these used 8.1 vCPU-hours.", "These runs were for 4 cuts of its faces together."]}}